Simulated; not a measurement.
{"material": "ZrNi₂Ga on CdSe(10-10)", "family": "metallic compounds on III–V and II–VI semiconductors", "design": {"semiconductor": "CdSe", "face": "(10-10)", "contact": "ZrNi2Ga"}, "name": "ZrNi₂Ga on CdSe(10-10)", "semiconductor": "CdSe", "semiconductor_face": "(10-10)", "contact": "ZrNi2Ga", "contact_structure": "relaxed from COD 1522464", "contact_space_group": "Fm-3m", "spin": "none, so any magnetic order is left out", "terminating_element": null, "segregated_element": null, "method": "Periodic cells of alternating semiconductor and contact, each with two interfaces and its own orientation of the contact, which takes the strain. The learned potential PET-MAD chose each cell's endings and arrangement. Our DFT code then relaxed all but the semiconductor's middle in r²SCAN (PAW, 480 eV). A barrier joins r²SCAN's Fermi level to the bulk's HSE06 band edges through the electrostatic potential in that middle, with spin–orbit coupling in the valence edge. It and the interface energy are means of the cell's two interfaces. The interface energy is against the bulk semiconductor and the strained contact, whose strain energy is the learned potential's, at the chemical potentials given, which are in the middle of any range that is left free, and against the pure element for any added atoms. That with no reservoir has each cell at the potentials that favour it least, of those that the two crystals allow. A relaxation has settled once its forces are under 0.12 eV/Å and the next step promises under 0.03 eV, or once they are under 0.35 eV/Å and two steps have gained under 0.03 eV.", "check_against_measurements": {"summary": "This method failed its comparison with measurements on such contacts. Against 47 published barriers of cleanly laid contacts on III–V crystals, nearly all pure metals and two on an antimony-covered face, it was 0.30 eV off (root mean square), and 0.19 eV too low on average. The difference between two contacts on one crystal was 0.22 eV off, which is worse than the 0.17 eV of predicting none, though the difference between two semiconductors under one metal did beat that. These compounds, the ordered alloys and interface energies are unchecked. So these values are this method's, and aren't known to be a real contact's.", "properties": {}}, "notes": ["every interface is clean and at 0 K; the search lets the outer 3 to 4 Å of each crystal mix, which for a reactive metal can take up most or all of the contact, as that may be only 11 Å thick", "the search is short and can miss the lowest arrangement, and the barriers have no image lowering or band bending", "the k-mesh is shifted to leave out the zone's centre, so states at a band's very edge aren't sampled; a negative barrier means that the Fermi level lies in the band, and its size is rough", "VASP supplied the band edges' small steps from the k-mesh to the true extrema, and the spin–orbit shift", "the comparison with measurements above has no II–VI crystal; in a separate one, electron barriers on ZnS, ZnTe and CdTe were nearly 0.4 eV too low"], "caution": "Some of these results are doubtful; see the notes after them.", "electron_barrier_eV": -0.02, "hole_barrier_eV": 1.44, "hse06_band_gap_eV": 1.41, "interface_energy_J_per_m2": -0.27, "interface_energy_with_no_reservoir_J_per_m2": 0.79, "values_are": "means over the cells", "cells_without_a_result": 0, "barrier_standard_error_eV": 0.14, "barrier_standard_error_is": "from the 0.14 eV by which such a contact's cells usually scatter", "chemical_potentials_against_the_elements_eV": {"Cd": -0.76, "Se": -0.76, "Zr": -0.72, "Ni": -0.36, "Ga": -0.72}, "cells": [{"contact_face": "(111)", "contact_strains_percent": [1.4, -4.5], "area_angstrom2": 61.6, "formula": "Cd24Ga12Ni24Se29Zr15", "electron_barrier_eV": -0.02, "hole_barrier_eV": 1.44, "interface_energy_J_per_m2": -0.27, "depth_of_the_deepest_atom_whose_bonding_differs_from_the_bulks_angstrom": 3.7, "k_mesh": [4, 4, 1], "largest_force_eV_per_angstrom": 0.04, "relaxation_settled": true, "thickest_mixed_layer_angstrom": 0.6, "contact_atoms": 51, "contact_atoms_over_3.6_angstrom_from_the_semiconductors": 33, "structure_from_the_learned_potential": {"lattice_angstrom": [[4.346, 7.089, 0.0], [-4.346, 7.089, 0.0], [-1.639, -0.625, 36.646]], "species": ["Ni", "Ni", "Ni", "Ni", "Ga", "Ga", "Ga", "Ga", "Ni", "Ni", "Ni", "Ni", "Cd", "Zr", "Zr", "Zr", "Se", "Se", "Se", "Se", "Se", "Se", "Cd", "Cd", "Cd", "Se", "Cd", "Se", "Cd", "Se", "Cd", "Se", "Cd", "Se", "Cd", "Se", "Cd", "Se", "Cd", "Se", "Cd", "Se", "Cd", "Se", "Cd", "Se", "Cd", "Se", "Cd", "Se", "Cd", "Se", "Cd", "Se", "Cd", "Se", "Cd", "Se", "Se", "Cd", "Cd", "Se", "Cd", "Se", "Cd", "Se", "Se", "Se", "Zr", "Zr", "Zr", "Zr", "Ni", "Ni", "Ni", "Ni", "Ga", "Ga", "Ga", "Ga", "Ni", "Ni", "Ni", "Ni", "Zr", "Zr", "Zr", "Zr", "Ni", "Ni", "Ni", "Ni", "Ga", "Ga", "Ga", "Ga", "Ni", "Ni", "Ni", "Ni", "Zr", "Zr", "Zr", "Zr"], "cartesian_positions_angstrom": [[0.014, 0.515, -14.598], [-0.007, 7.574, -14.24], [2.167, 4.057, -13.868], [-2.161, 4.055, -13.888], [0.005, 2.859, -13.757], [-2.179, 6.426, -13.803], [2.185, 6.428, -13.787], [0.001, 9.97, -13.585], [0.012, 12.302, -12.923], [0.006, 5.233, -12.916], [2.087, 8.793, -12.873], [-2.081, 8.79, -12.887], [0.005, 0.646, -11.934], [0.0, 7.61, -11.726], [-2.246, 4.013, -11.34], [2.229, 4.013, -11.33], [-0.01, 12.483, -10.566], [-0.011, 5.225, -10.56], [2.127, 8.591, -10.42], [-2.129, 8.591, -10.424], [2.185, 4.344, -8.231], [-2.181, 4.345, -8.232], [-2.192, 6.938, -7.918], [2.187, 6.939, -7.922], [0.0, 3.626, -6.917], [-0.004, 0.924, -6.89], [0.002, 10.684, -6.905], [-0.003, 7.985, -6.904], [0.0, 14.177, -4.391], [0.0, 11.513, -4.391], [0.0, 7.088, -4.391], [0.0, 4.424, -4.391], [-2.173, 10.633, -3.136], [-2.173, 7.968, -3.136], [2.173, 10.633, -3.136], [2.173, 7.968, -3.136], [-2.173, 7.088, -0.627], [-2.173, 4.424, -0.627], [2.173, 7.088, -0.627], [2.173, 4.424, -0.627], [0.0, 10.633, 0.627], [0.0, 7.968, 0.627], [0.0, 3.544, 0.627], [0.0, 0.879, 0.627], [0.0, 7.088, 3.136], [0.0, 4.424, 3.136], [0.0, 14.177, 3.136], [0.0, 11.513, 3.136], [2.173, 10.633, 4.391], [2.173, 7.968, 4.391], [-2.173, 10.633, 4.391], [-2.173, 7.968, 4.391], [2.234, 7.07, 6.852], [2.058, 4.398, 6.963], [-2.22, 6.998, 6.855], [-2.246, 4.358, 6.905], [-0.121, 10.345, 7.906], [0.041, 1.021, 8.109], [0.008, 7.738, 8.165], [-0.14, 3.724, 8.408], [3.823, 6.649, 10.144], [0.293, 11.132, 10.364], [1.008, 7.105, 10.542], [-0.302, 4.662, 10.966], [2.288, 4.602, 11.449], [-1.743, 9.014, 12.47], [2.534, 9.255, 12.58], [-3.677, 6.191, 12.678], [0.326, 10.626, 13.283], [0.454, 3.426, 13.59], [2.571, 6.795, 13.629], [-1.344, 6.695, 13.719], [-1.654, 9.17, 14.838], [0.602, 5.64, 14.9], [2.742, 9.217, 14.925], [0.573, 12.81, 14.955], [2.721, 4.488, 15.552], [0.535, 0.986, 15.735], [0.545, 8.052, 15.627], [-1.631, 4.494, 15.702], [0.523, 10.427, 15.854], [0.545, 3.329, 16.197], [2.745, 6.869, 16.151], [-1.675, 6.888, 16.224], [0.585, 5.752, 17.485], [-1.54, 9.297, 17.411], [2.62, 9.24, 17.475], [0.505, 12.725, 17.479], [0.546, 1.002, 18.525], [-1.612, 4.565, 18.569], [2.698, 4.566, 18.614], [0.527, 8.097, 18.653], [2.728, 6.914, 19.382], [0.557, 10.498, 19.357], [0.528, 3.38, 19.205], [-1.651, 6.911, 19.303], [0.548, 5.764, 20.106], [-1.639, 9.282, 19.949], [2.716, 9.249, 20.09], [0.529, 12.884, 20.135], [-1.612, 4.539, 21.165], [0.607, 1.173, 21.171], [0.467, 8.236, 21.202], [2.691, 4.47, 21.174]]}, "structure_relaxed_in_r2scan": {"lattice_angstrom": [[4.346, 7.089, 0.0], [-4.346, 7.089, 0.0], [-1.636, -0.614, 36.672]], "species": ["Ni", "Ni", "Ni", "Ni", "Ga", "Ga", "Ga", "Ga", "Ni", "Ni", "Ni", "Ni", "Cd", "Zr", "Zr", "Zr", "Se", "Se", "Se", "Se", "Se", "Se", "Cd", "Cd", "Cd", "Se", "Cd", "Se", "Cd", "Se", "Cd", "Se", "Cd", "Se", "Cd", "Se", "Cd", "Se", "Cd", "Se", "Cd", "Se", "Cd", "Se", "Cd", "Se", "Cd", "Se", "Cd", "Se", "Cd", "Se", "Cd", "Se", "Cd", "Se", "Cd", "Se", "Se", "Cd", "Cd", "Se", "Cd", "Se", "Cd", "Se", "Se", "Se", "Zr", "Zr", "Zr", "Zr", "Ni", "Ni", "Ni", "Ni", "Ga", "Ga", "Ga", "Ga", "Ni", "Ni", "Ni", "Ni", "Zr", "Zr", "Zr", "Zr", "Ni", "Ni", "Ni", "Ni", "Ga", "Ga", "Ga", "Ga", "Ni", "Ni", "Ni", "Ni", "Zr", "Zr", "Zr", "Zr"], "cartesian_positions_angstrom": [[0.017, 0.528, -14.667], [-0.007, 7.543, -14.168], [2.165, 4.02, -13.938], [-2.166, 4.032, -14.013], [-0.002, 2.841, -13.826], [-2.183, 6.401, -13.859], [2.176, 6.393, -13.865], [0.001, 9.935, -13.724], [0.0, 12.256, -12.967], [-0.007, 5.188, -12.945], [2.093, 8.77, -12.929], [-2.098, 8.766, -12.924], [-0.006, 0.594, -12.0], [-0.004, 7.582, -11.719], [-2.212, 4.021, -11.488], [2.215, 4.02, -11.434], [0.01, 12.421, -10.593], [-0.005, 5.208, -10.566], [2.129, 8.618, -10.462], [-2.133, 8.608, -10.453], [2.182, 4.357, -8.204], [-2.179, 4.355, -8.193], [-2.193, 6.931, -7.913], [2.192, 6.936, -7.92], [0.001, 3.63, -6.924], [-0.001, 0.933, -6.884], [0.002, 10.688, -6.916], [-0.0, 7.993, -6.9], [0.0, 14.177, -4.391], [0.0, 11.513, -4.391], [0.0, 7.088, -4.391], [0.0, 4.424, -4.391], [-2.173, 10.633, -3.136], [-2.173, 7.968, -3.136], [2.173, 10.633, -3.136], [2.173, 7.968, -3.136], [-2.173, 7.088, -0.627], [-2.173, 4.424, -0.627], [2.173, 7.088, -0.627], [2.173, 4.424, -0.627], [0.0, 10.633, 0.627], [0.0, 7.968, 0.627], [0.0, 3.544, 0.627], [0.0, 0.879, 0.627], [0.0, 7.088, 3.136], [0.0, 4.424, 3.136], [0.0, 14.177, 3.136], [0.0, 11.513, 3.136], [2.173, 10.633, 4.391], [2.173, 7.968, 4.391], [-2.173, 10.633, 4.391], [-2.173, 7.968, 4.391], [2.236, 7.06, 6.854], [2.031, 4.392, 6.924], [-2.207, 6.969, 6.854], [-2.248, 4.34, 6.892], [-0.15, 10.36, 7.897], [0.053, 0.998, 8.078], [0.002, 7.749, 8.116], [-0.149, 3.686, 8.416], [3.813, 6.656, 10.151], [0.277, 11.141, 10.33], [1.002, 7.033, 10.487], [-0.315, 4.646, 10.913], [2.299, 4.611, 11.503], [-1.745, 9.002, 12.512], [2.526, 9.271, 12.594], [-3.629, 6.094, 12.695], [0.288, 10.603, 13.356], [0.478, 3.444, 13.601], [2.614, 6.812, 13.642], [-1.412, 6.763, 13.901], [-1.654, 9.201, 14.903], [0.616, 5.671, 14.889], [2.719, 9.31, 14.952], [0.57, 12.855, 15.014], [2.724, 4.526, 15.637], [0.512, 1.014, 15.8], [0.541, 8.074, 15.752], [-1.643, 4.534, 15.807], [0.51, 10.453, 15.91], [0.545, 3.367, 16.17], [2.719, 6.91, 16.143], [-1.72, 6.918, 16.431], [0.586, 5.733, 17.491], [-1.579, 9.339, 17.443], [2.654, 9.259, 17.491], [0.467, 12.744, 17.513], [0.557, 0.998, 18.516], [-1.629, 4.561, 18.584], [2.691, 4.563, 18.633], [0.525, 8.092, 18.6], [2.712, 6.926, 19.361], [0.555, 10.485, 19.368], [0.518, 3.378, 19.24], [-1.652, 6.921, 19.274], [0.538, 5.765, 20.098], [-1.636, 9.295, 19.968], [2.721, 9.252, 20.116], [0.513, 12.873, 20.15], [-1.62, 4.563, 21.174], [0.626, 1.136, 21.167], [0.45, 8.191, 21.176], [2.683, 4.488, 21.167]]}}], "notes_on_the_results": {"notes": ["in cell 1 the two interfaces together are rich in the semiconductor's anions, as the search could choose among a face's endings and add atoms; a real contact with fewer to draw on could have another barrier", "at electron barriers under 0.16 eV the Fermi level is inside r²SCAN's own conduction band, whose electrons may hold the barrier up", "a negative interface energy may mean that the two crystals gain by reacting, or may come from where a free chemical potential was put in its range. The barrier is that of the arrangements found, and another search could give a different one", "the search could add or remove atoms at the chemical potentials given, as if from a reservoir, and the interface energy includes what that gained; had the two crystals been their only source, with pure elements left over, the same cells would give 0.79 J/m², or less if those elements reacted in turn", "the calculated gap is 0.2 to 0.4 eV narrower than the measured one"]}, "run_times": ["structure search with the learned potential PET-MAD (104 atoms): 658 s on 16 vCPUs (AMD EPYC).", "r²SCAN relaxation in our DFT code (104 atoms): 258 s on 16 vCPUs (Intel Xeon).", "r²SCAN single point in our DFT code (104 atoms): 740 s on 16 vCPUs (AMD EPYC)."]}